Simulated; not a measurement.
{"formula": "Mn2Ir9Zn", "space_group": "P4/mmm", "property": "plasma frequency and Fermi velocity", "method": {"name": "r²SCAN", "program": "The DFT code and BoltzTraP2 26.3.1", "known_error": "In our tests on 28 metals, its plasma frequencies missed the measured ones by 13% in the median and were mostly too high, most of all in the magnets Fe and FeSn, at 1.7 and 2.6 times the measured."}, "notes": ["BoltzTraP2 interpolated the bands from 14076 irreducible k-points. The sums over the Fermi surface are at 300 K, without spin–orbit coupling, averaged over magnetic domains. The plasma frequency is Drude's, unscreened. All electrons are taken to have one mean free path λ, which isn't calculated. Correlations that make electrons heavier are left out.", "These are the figures of the magnetic order that is given, and can change much with that order.", "The remaining notes are on the crystal's structure and ground state.", "r²SCAN can give a metal moments that are too large, or that the real one lacks, and can choose the wrong order."], "caution": "The crystal's structure or ground state is in some doubt; see the notes after the results.", "values": {"plasma_frequency_eV": 3.8, "rms_fermi_velocity_1e5_m_per_s": 2.72, "resistivity_times_mean_free_path_1e-16_ohm_m2": 10.6, "lowest_plasma_frequency_eV": 3.75, "highest_plasma_frequency_eV": 3.82, "resistivity_times_mean_free_path_along_best_axis_1e-16_ohm_m2": 10.5, "resistivity_times_mean_free_path_along_worst_axis_1e-16_ohm_m2": 10.8}, "structure": {"cell": {"a": 3.829, "c": 11.428}, "sites": [["Mn", "2g", 0, 0, 0.3315], ["Ir", "1c", 0.5, 0.5, 0], ["Ir", "2e", 0, 0.5, 0.5], ["Ir", "2h", 0.5, 0.5, 0.3346], ["Ir", "4i", 0, 0.5, 0.1695], ["Zn", "1a", 0, 0, 0]], "relaxed_in": "r²SCAN", "starting_structure": "a calculated one from the Alexandria database"}, "ground_state": {"method": "r²SCAN", "program": "dft", "energy_above_hull_meV_per_atom": 78, "magnetic_order": "antiferromagnetic"}, "notes_on_the_results": {"notes": ["The plasma frequency is 3.82 eV in the ab plane and 3.75 along c, with a root mean square of 3.80. On their own k-mesh, these sums have 1.04 states per eV and atom at the Fermi level.", "The resistivity times λ is 10.5 × 10⁻¹⁶ Ω m² in the ab plane and 10.8 along c, with a harmonic mean of 10.6.", "The remaining notes are on the crystal's structure and ground state.", "In its magnetic order, a distortion strains the crystal by up to 0.3%, which is averaged out in the structure that is given."]}, "run_times": {"this_property": ["r²SCAN single point with band energies, 100 runs (24 atoms, 300 k-points, spin-polarised): from 29 s (bands at 50 k-points) to 5.9 min (bands at 160 k-points) on 16 vCPUs, summing to 3.9 h.", "BoltzTraP2, band interpolation and Boltzmann transport, 5 runs (24 atoms): from 6 s (44 bands, 50 irreducible k-points) to 30 s (42 bands, 1,890 irreducible k-points) on 4 vCPUs (Intel Xeon), summing to 61 s.", "BoltzTraP2, band interpolation and Boltzmann transport, 2 runs (24 atoms, 44 bands): 3.8 min (5,112 irreducible k-points) and 19 min (14,076 irreducible k-points) on 32 vCPUs (AMD EPYC).", "Together these used 74 vCPU-hours."]}}